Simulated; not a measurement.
{"series": "dissociative adsorption, as the site's atoms change (reaction: GeH₄(g) → GeH₃* + H*; crystal: Si; face: (110); cover of the other sites: H; site: two bonded surface atoms)", "what_changes": "the site's atoms", "about": "These values are gathered from the members' own records, and the series may have further members that aren't given here. A pair of members is compared in the methods that have both. The methods disagree on it if two put it in opposite orders, each by more than any stated margin, and it's otherwise too close to tell if one is within that margin. Signs are counted likewise. A percentage is null where the mean size is within the margin. Agreement between methods doesn't show that they're right.", "quantities": [{"quantity": "the barrier from the lowest earlier minimum on the surface to the saddle, in eV", "methods_and_checks": ["Plane-wave PAW DFT on slabs in the DFT code, with no zero-point terms. A learned potential proposed the structures, r²SCAN+rVV10 converged them, and any other method is a single point on those. This sort of step missed our check against measurements. Against 3 measured activation energies of hydrides' and HCl's sticking on Si(001) and Ge(001), with zero-point terms added and the lowest of our mechanisms for each, r²SCAN+rVV10 was off by 0.33 eV on average (98% of their mean size), and too low in each. On the same structures the error was 0.26 eV (77%) in HSE06-D3(BJ), 0.21 eV (62%) in rev-vdW-DF2, 0.19 eV (57%) in RPBE. An apparent activation energy of sticking is only a rough measure of the saddle's energy from the gas. RPBE has no dispersion term, so can put a state that dispersion binds, as it does a large adsorbed molecule, far too high. The methods' agreement is therefore also counted without it. A value “on a cluster” is a hybrid's on the slab, corrected to the named method on a cluster that is cut from it, and so isn't independent of that hybrid's."], "members": [{"member": "at two bonded surface atoms (bare Ge and bare Ge)", "r²SCAN+rVV10": 0.76, "CCSD(T) on a cluster": 0.88, "HSE06-D3(BJ)": 0.81, "rev-vdW-DF2": 0.83, "RPBE": 0.8, "ωB97M-V on a cluster": 0.92}, {"member": "at two bonded surface atoms (bare Si and bare Ge)", "note": "Its value was withheld."}, {"member": "at two bonded surface atoms (bare Si and bare Si)", "r²SCAN+rVV10": 0.44, "CCSD(T) on a cluster": 0.55, "HSE06-D3(BJ)": 0.44, "rev-vdW-DF2": 0.47, "RPBE": 0.41, "ωB97M-V on a cluster": 0.55}], "agreement": {"margin": 0.03, "all methods but CCSD(T) on a cluster and RPBE and ωB97M-V on a cluster": {"on_each_member's_sign": {"agree": 2, "disagree": 0}, "on_each_pair's_order": {"agree": 1, "disagree": 0}}, "all methods": {"on_each_member's_sign": {"agree": 2, "disagree": 0}, "on_each_pair's_order": {"agree": 1, "disagree": 0}}, "HSE06-D3(BJ) against r²SCAN+rVV10": {"on_each_member's_sign": {"agree": 2, "disagree": 0}, "on_each_pair's_order": {"agree": 1, "disagree": 0}, "mean_difference": 0.025, "mean_absolute_difference_as_percent_of_the_mean_size": 4.2, "mean_absolute_difference_in_changes_between_members_as_percent_of_their_mean_size": 15.6}, "rev-vdW-DF2 against r²SCAN+rVV10": {"on_each_member's_sign": {"agree": 2, "disagree": 0}, "on_each_pair's_order": {"agree": 1, "disagree": 0}, "mean_difference": 0.05, "mean_absolute_difference_as_percent_of_the_mean_size": 8.3, "mean_absolute_difference_in_changes_between_members_as_percent_of_their_mean_size": 12.5}, "CCSD(T) on a cluster against r²SCAN+rVV10": {"on_each_member's_sign": {"agree": 2, "disagree": 0}, "on_each_pair's_order": {"agree": 1, "disagree": 0}, "mean_difference": 0.115, "mean_absolute_difference_as_percent_of_the_mean_size": 19.2, "mean_absolute_difference_in_changes_between_members_as_percent_of_their_mean_size": 3.1}, "RPBE against r²SCAN+rVV10": {"on_each_member's_sign": {"agree": 2, "disagree": 0}, "on_each_pair's_order": {"agree": 1, "disagree": 0}, "mean_difference": 0.005, "mean_absolute_difference_as_percent_of_the_mean_size": 5.8, "mean_absolute_difference_in_changes_between_members_as_percent_of_their_mean_size": 21.9}, "ωB97M-V on a cluster against r²SCAN+rVV10": {"on_each_member's_sign": {"agree": 2, "disagree": 0}, "on_each_pair's_order": {"agree": 1, "disagree": 0}, "mean_difference": 0.135, "mean_absolute_difference_as_percent_of_the_mean_size": 22.5, "mean_absolute_difference_in_changes_between_members_as_percent_of_their_mean_size": 15.6}}}, {"quantity": "the largest rise on the whole way from the reactants to the products, any desorption included, in eV", "methods_and_checks": ["Plane-wave PAW DFT on slabs in the DFT code, with no zero-point terms. A learned potential proposed the structures, r²SCAN+rVV10 converged them, and any other method is a single point on those. This sort of step missed our check against measurements. Against 3 measured activation energies of hydrides' and HCl's sticking on Si(001) and Ge(001), with zero-point terms added and the lowest of our mechanisms for each, r²SCAN+rVV10 was off by 0.33 eV on average (98% of their mean size), and too low in each. On the same structures the error was 0.26 eV (77%) in HSE06-D3(BJ), 0.21 eV (62%) in rev-vdW-DF2, 0.19 eV (57%) in RPBE. An apparent activation energy of sticking is only a rough measure of the saddle's energy from the gas. RPBE has no dispersion term, so can put a state that dispersion binds, as it does a large adsorbed molecule, far too high. The methods' agreement is therefore also counted without it. A value “on a cluster” is a hybrid's on the slab, corrected to the named method on a cluster that is cut from it, and so isn't independent of that hybrid's."], "members": [{"member": "at two bonded surface atoms (bare Ge and bare Ge)", "r²SCAN+rVV10": 0.76, "CCSD(T) on a cluster": 0.88, "HSE06-D3(BJ)": 0.81, "rev-vdW-DF2": 0.83, "RPBE": 0.98, "ωB97M-V on a cluster": 0.92}, {"member": "at two bonded surface atoms (bare Si and bare Ge)", "note": "Its value was withheld."}, {"member": "at two bonded surface atoms (bare Si and bare Si)", "r²SCAN+rVV10": 0.44, "CCSD(T) on a cluster": 0.55, "HSE06-D3(BJ)": 0.44, "rev-vdW-DF2": 0.47, "RPBE": 0.52, "ωB97M-V on a cluster": 0.55}], "agreement": {"margin": 0.03, "all methods but CCSD(T) on a cluster and RPBE and ωB97M-V on a cluster": {"on_each_member's_sign": {"agree": 2, "disagree": 0}, "on_each_pair's_order": {"agree": 1, "disagree": 0}}, "all methods": {"on_each_member's_sign": {"agree": 2, "disagree": 0}, "on_each_pair's_order": {"agree": 1, "disagree": 0}}, "HSE06-D3(BJ) against r²SCAN+rVV10": {"on_each_member's_sign": {"agree": 2, "disagree": 0}, "on_each_pair's_order": {"agree": 1, "disagree": 0}, "mean_difference": 0.025, "mean_absolute_difference_as_percent_of_the_mean_size": 4.2, "mean_absolute_difference_in_changes_between_members_as_percent_of_their_mean_size": 15.6}, "rev-vdW-DF2 against r²SCAN+rVV10": {"on_each_member's_sign": {"agree": 2, "disagree": 0}, "on_each_pair's_order": {"agree": 1, "disagree": 0}, "mean_difference": 0.05, "mean_absolute_difference_as_percent_of_the_mean_size": 8.3, "mean_absolute_difference_in_changes_between_members_as_percent_of_their_mean_size": 12.5}, "CCSD(T) on a cluster against r²SCAN+rVV10": {"on_each_member's_sign": {"agree": 2, "disagree": 0}, "on_each_pair's_order": {"agree": 1, "disagree": 0}, "mean_difference": 0.115, "mean_absolute_difference_as_percent_of_the_mean_size": 19.2, "mean_absolute_difference_in_changes_between_members_as_percent_of_their_mean_size": 3.1}, "RPBE against r²SCAN+rVV10": {"on_each_member's_sign": {"agree": 2, "disagree": 0}, "on_each_pair's_order": {"agree": 1, "disagree": 0}, "mean_difference": 0.15, "mean_absolute_difference_as_percent_of_the_mean_size": 25.0, "mean_absolute_difference_in_changes_between_members_as_percent_of_their_mean_size": 43.7}, "ωB97M-V on a cluster against r²SCAN+rVV10": {"on_each_member's_sign": {"agree": 2, "disagree": 0}, "on_each_pair's_order": {"agree": 1, "disagree": 0}, "mean_difference": 0.135, "mean_absolute_difference_as_percent_of_the_mean_size": 22.5, "mean_absolute_difference_in_changes_between_members_as_percent_of_their_mean_size": 15.6}}}, {"quantity": "the saddle's energy from the gas, in eV", "methods_and_checks": ["Plane-wave PAW DFT on slabs in the DFT code, with no zero-point terms. A learned potential proposed the structures, r²SCAN+rVV10 converged them, and any other method is a single point on those. This sort of step missed our check against measurements. Against 3 measured activation energies of hydrides' and HCl's sticking on Si(001) and Ge(001), with zero-point terms added and the lowest of our mechanisms for each, r²SCAN+rVV10 was off by 0.33 eV on average (98% of their mean size), and too low in each. On the same structures the error was 0.26 eV (77%) in HSE06-D3(BJ), 0.21 eV (62%) in rev-vdW-DF2, 0.19 eV (57%) in RPBE. An apparent activation energy of sticking is only a rough measure of the saddle's energy from the gas. RPBE has no dispersion term, so can put a state that dispersion binds, as it does a large adsorbed molecule, far too high. The methods' agreement is therefore also counted without it. A value “on a cluster” is a hybrid's on the slab, corrected to the named method on a cluster that is cut from it, and so isn't independent of that hybrid's."], "members": [{"member": "at two bonded surface atoms (bare Ge and bare Ge)", "r²SCAN+rVV10": 0.42, "CCSD(T) on a cluster": 0.54, "HSE06-D3(BJ)": 0.35, "rev-vdW-DF2": 0.53, "RPBE": 0.98, "ωB97M-V on a cluster": 0.52}, {"member": "at two bonded surface atoms (bare Si and bare Ge)", "note": "Its value was withheld."}, {"member": "at two bonded surface atoms (bare Si and bare Si)", "r²SCAN+rVV10": 0.05, "CCSD(T) on a cluster": 0.21, "HSE06-D3(BJ)": -0.04, "rev-vdW-DF2": 0.11, "RPBE": 0.52, "ωB97M-V on a cluster": 0.13}], "agreement": {"margin": 0.03, "all methods but CCSD(T) on a cluster and RPBE and ωB97M-V on a cluster": {"on_each_member's_sign": {"agree": 1, "disagree": 1}, "on_each_pair's_order": {"agree": 1, "disagree": 0}}, "all methods": {"on_each_member's_sign": {"agree": 1, "disagree": 1}, "on_each_pair's_order": {"agree": 1, "disagree": 0}}, "HSE06-D3(BJ) against r²SCAN+rVV10": {"on_each_member's_sign": {"agree": 1, "disagree": 1}, "on_each_pair's_order": {"agree": 1, "disagree": 0}, "mean_difference": -0.08, "mean_absolute_difference_as_percent_of_the_mean_size": 34.0, "mean_absolute_difference_in_changes_between_members_as_percent_of_their_mean_size": 5.4}, "rev-vdW-DF2 against r²SCAN+rVV10": {"on_each_member's_sign": {"agree": 2, "disagree": 0}, "on_each_pair's_order": {"agree": 1, "disagree": 0}, "mean_difference": 0.085, "mean_absolute_difference_as_percent_of_the_mean_size": 36.2, "mean_absolute_difference_in_changes_between_members_as_percent_of_their_mean_size": 13.5}, "CCSD(T) on a cluster against r²SCAN+rVV10": {"on_each_member's_sign": {"agree": 2, "disagree": 0}, "on_each_pair's_order": {"agree": 1, "disagree": 0}, "mean_difference": 0.14, "mean_absolute_difference_as_percent_of_the_mean_size": 59.6, "mean_absolute_difference_in_changes_between_members_as_percent_of_their_mean_size": 10.8}, "RPBE against r²SCAN+rVV10": {"on_each_member's_sign": {"agree": 2, "disagree": 0}, "on_each_pair's_order": {"agree": 1, "disagree": 0}, "mean_difference": 0.515, "mean_absolute_difference_as_percent_of_the_mean_size": 219.1, "mean_absolute_difference_in_changes_between_members_as_percent_of_their_mean_size": 24.3}, "ωB97M-V on a cluster against r²SCAN+rVV10": {"on_each_member's_sign": {"agree": 2, "disagree": 0}, "on_each_pair's_order": {"agree": 1, "disagree": 0}, "mean_difference": 0.09, "mean_absolute_difference_as_percent_of_the_mean_size": 38.3, "mean_absolute_difference_in_changes_between_members_as_percent_of_their_mean_size": 5.4}}}, {"quantity": "the adsorption energy, in eV", "methods_and_checks": ["Plane-wave PAW DFT on slabs in the DFT code, with no zero-point terms. A learned potential proposed the structures, r²SCAN+rVV10 converged them, and any other method is a single point on those. This sort of step missed our check against measurements. Against 3 measured activation energies of hydrides' and HCl's sticking on Si(001) and Ge(001), with zero-point terms added and the lowest of our mechanisms for each, r²SCAN+rVV10 was off by 0.33 eV on average (98% of their mean size), and too low in each. On the same structures the error was 0.26 eV (77%) in HSE06-D3(BJ), 0.21 eV (62%) in rev-vdW-DF2, 0.19 eV (57%) in RPBE. An apparent activation energy of sticking is only a rough measure of the saddle's energy from the gas. RPBE has no dispersion term, so can put a state that dispersion binds, as it does a large adsorbed molecule, far too high. The methods' agreement is therefore also counted without it. A value “on a cluster” is a hybrid's on the slab, corrected to the named method on a cluster that is cut from it, and so isn't independent of that hybrid's."], "members": [{"member": "at two bonded surface atoms (bare Ge and bare Ge)", "r²SCAN+rVV10": -0.34, "CCSD(T) on a cluster": -0.35, "HSE06-D3(BJ)": -0.45, "rev-vdW-DF2": -0.3, "RPBE": 0.17, "ωB97M-V on a cluster": -0.4}, {"member": "at two bonded surface atoms (bare Si and bare Ge)", "note": "Its own record lists a doubt. Its reaction energy is for the product in which GeH₃ goes to the Ge atom and H to the Si atom, and its other values are for a path on which GeH₃ goes to the Si atom and H to the Ge atom.", "r²SCAN+rVV10": -0.38, "CCSD(T) on a cluster": -0.33, "HSE06-D3(BJ)": -0.47, "rev-vdW-DF2": -0.34, "RPBE": 0.15, "ωB97M-V on a cluster": -0.4}, {"member": "at two bonded surface atoms (bare Si and bare Si)", "r²SCAN+rVV10": -0.39, "CCSD(T) on a cluster": -0.34, "HSE06-D3(BJ)": -0.49, "rev-vdW-DF2": -0.36, "RPBE": 0.11, "ωB97M-V on a cluster": -0.42}], "agreement": {"margin": 0.03, "all methods but CCSD(T) on a cluster and RPBE and ωB97M-V on a cluster": {"on_each_member's_sign": {"agree": 3, "disagree": 0}, "on_each_pair's_order": {"agree": 1, "disagree": 0, "too_close_to_tell": 2}}, "all methods": {"on_each_member's_sign": {"agree": 0, "disagree": 3}, "on_each_pair's_order": {"agree": 0, "disagree": 0, "too_close_to_tell": 3}}, "HSE06-D3(BJ) against r²SCAN+rVV10": {"on_each_member's_sign": {"agree": 3, "disagree": 0}, "on_each_pair's_order": {"agree": 1, "disagree": 0, "too_close_to_tell": 2}, "mean_difference": -0.1, "mean_absolute_difference_as_percent_of_the_mean_size": 27.0, "mean_absolute_difference_in_changes_between_members_as_percent_of_their_mean_size": 40.0}, "rev-vdW-DF2 against r²SCAN+rVV10": {"on_each_member's_sign": {"agree": 3, "disagree": 0}, "on_each_pair's_order": {"agree": 2, "disagree": 0, "too_close_to_tell": 1}, "mean_difference": 0.0367, "mean_absolute_difference_as_percent_of_the_mean_size": 9.9, "mean_absolute_difference_in_changes_between_members_as_percent_of_their_mean_size": 20.0}, "CCSD(T) on a cluster against r²SCAN+rVV10": {"on_each_member's_sign": {"agree": 3, "disagree": 0}, "on_each_pair's_order": {"agree": 0, "disagree": 0, "too_close_to_tell": 3}, "mean_difference": 0.03, "mean_absolute_difference_as_percent_of_the_mean_size": 9.9, "mean_absolute_difference_in_changes_between_members_as_percent_of_their_mean_size": 120.0}, "RPBE against r²SCAN+rVV10": {"on_each_member's_sign": {"agree": 0, "disagree": 3}, "on_each_pair's_order": {"agree": 1, "disagree": 0, "too_close_to_tell": 2}, "mean_difference": 0.513, "mean_absolute_difference_as_percent_of_the_mean_size": 138.7, "mean_absolute_difference_in_changes_between_members_as_percent_of_their_mean_size": 60.0}, "ωB97M-V on a cluster against r²SCAN+rVV10": {"on_each_member's_sign": {"agree": 3, "disagree": 0}, "on_each_pair's_order": {"agree": 0, "disagree": 0, "too_close_to_tell": 3}, "mean_difference": -0.0367, "mean_absolute_difference_as_percent_of_the_mean_size": 9.9, "mean_absolute_difference_in_changes_between_members_as_percent_of_their_mean_size": 80.0}}}, {"quantity": "the reaction energy, in eV", "methods_and_checks": ["Plane-wave PAW DFT on slabs in the DFT code, with no zero-point terms. A learned potential proposed the structures, r²SCAN+rVV10 converged them, and any other method is a single point on those. This sort of step missed our check against measurements. Against 3 measured activation energies of hydrides' and HCl's sticking on Si(001) and Ge(001), with zero-point terms added and the lowest of our mechanisms for each, r²SCAN+rVV10 was off by 0.33 eV on average (98% of their mean size), and too low in each. On the same structures the error was 0.26 eV (77%) in HSE06-D3(BJ), 0.21 eV (62%) in rev-vdW-DF2, 0.19 eV (57%) in RPBE. An apparent activation energy of sticking is only a rough measure of the saddle's energy from the gas. RPBE has no dispersion term, so can put a state that dispersion binds, as it does a large adsorbed molecule, far too high. The methods' agreement is therefore also counted without it. A value “on a cluster” is a hybrid's on the slab, corrected to the named method on a cluster that is cut from it, and so isn't independent of that hybrid's."], "members": [{"member": "at two bonded surface atoms (bare Ge and bare Ge)", "r²SCAN+rVV10": -1.88, "CCSD(T) on a cluster": -1.99, "HSE06-D3(BJ)": -1.99, "rev-vdW-DF2": -1.55, "RPBE": -1.05, "ωB97M-V on a cluster": -1.97}, {"member": "at two bonded surface atoms (bare Si and bare Ge)", "note": "Its own record lists a doubt. Its reaction energy is for the product in which GeH₃ goes to the Ge atom and H to the Si atom, and its other values are for a path on which GeH₃ goes to the Si atom and H to the Ge atom.", "r²SCAN+rVV10": -2.2, "HSE06-D3(BJ)": -2.31, "rev-vdW-DF2": -1.91, "RPBE": -1.42}, {"member": "at two bonded surface atoms (bare Si and bare Si)", "r²SCAN+rVV10": -2.5, "CCSD(T) on a cluster": -2.53, "HSE06-D3(BJ)": -2.58, "rev-vdW-DF2": -2.26, "RPBE": -1.79, "ωB97M-V on a cluster": -2.53}], "agreement": {"margin": 0.03, "all methods but CCSD(T) on a cluster and RPBE and ωB97M-V on a cluster": {"on_each_member's_sign": {"agree": 3, "disagree": 0}, "on_each_pair's_order": {"agree": 3, "disagree": 0}}, "all methods": {"on_each_member's_sign": {"agree": 3, "disagree": 0}, "on_each_pair's_order": {"agree": 3, "disagree": 0}}, "HSE06-D3(BJ) against r²SCAN+rVV10": {"on_each_member's_sign": {"agree": 3, "disagree": 0}, "on_each_pair's_order": {"agree": 3, "disagree": 0}, "mean_difference": -0.1, "mean_absolute_difference_as_percent_of_the_mean_size": 4.6, "mean_absolute_difference_in_changes_between_members_as_percent_of_their_mean_size": 4.8}, "rev-vdW-DF2 against r²SCAN+rVV10": {"on_each_member's_sign": {"agree": 3, "disagree": 0}, "on_each_pair's_order": {"agree": 3, "disagree": 0}, "mean_difference": 0.287, "mean_absolute_difference_as_percent_of_the_mean_size": 13.1, "mean_absolute_difference_in_changes_between_members_as_percent_of_their_mean_size": 14.5}, "RPBE against r²SCAN+rVV10": {"on_each_member's_sign": {"agree": 3, "disagree": 0}, "on_each_pair's_order": {"agree": 3, "disagree": 0}, "mean_difference": 0.773, "mean_absolute_difference_as_percent_of_the_mean_size": 35.3, "mean_absolute_difference_in_changes_between_members_as_percent_of_their_mean_size": 19.4}, "CCSD(T) on a cluster against r²SCAN+rVV10": {"on_each_member's_sign": {"agree": 2, "disagree": 0}, "on_each_pair's_order": {"agree": 1, "disagree": 0}, "mean_difference": -0.07, "mean_absolute_difference_as_percent_of_the_mean_size": 3.2, "mean_absolute_difference_in_changes_between_members_as_percent_of_their_mean_size": 12.9}, "ωB97M-V on a cluster against r²SCAN+rVV10": {"on_each_member's_sign": {"agree": 2, "disagree": 0}, "on_each_pair's_order": {"agree": 1, "disagree": 0}, "mean_difference": -0.06, "mean_absolute_difference_as_percent_of_the_mean_size": 2.7, "mean_absolute_difference_in_changes_between_members_as_percent_of_their_mean_size": 9.7}}}]}